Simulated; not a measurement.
{"formula": "Sc4SiSb", "space_group": "P2_1/m", "property": "orbital make-up of the electronic states", "method": {"name": "r²SCAN, with Löwdin's projections of the states", "program": "our DFT code", "known_error": "In our tests on 61 crystals, our DFT code and VASP agreed within 0.05 eV on a centre and 1 point on a share nine times in ten, but another choice of orbitals often changes a share by 10 to 60% of itself, and typically moves a centre by 0.1 eV, or by 0.3 for an early metal's d and 0.7 for a metal's p."}, "notes": ["Our DFT code projects the states on free atoms' orbitals, made orthogonal by Löwdin's method, and our own script averages over energy, so counts and shares are approximate.", "A shell's centre is the mean energy of the middle 80% of its filled states, over all its element's atoms, and its marks are the means around their 10% and 90% points. Its count includes its share of the bonds, so a formally empty shell has one too.", "Energies are from the Fermi level, and states are counted down to −17 eV. A shell may have gaps between its marks, so its centre is a mean and needn't be a level. Weight in a distant band can pull a mark far out, and the centre too.", "Densities of states are of both spins, and are converged to about 5%, except beside narrow peaks and in dips. Those at the Fermi level are averaged over about 0.1 eV, so beside a steep edge they take in its tail.", "The rest of the states lies in shells that aren't named, such as most elements' outer s, or in no orbital, as between the atoms. Most metals' empty p shells aren't projected on, so their neighbours' counts and shares take in part of that weight.", "The d shell of Sc is wide enough to take in part of the neighbours' states, so its weight in the filled states and at the Fermi level can be too high.", "These states are calculated without spin–orbit coupling, which would split Sb 5p.", "The remaining notes are on the crystal's structure and ground state.", "r²SCAN can give a metal moments that are too large, or that the real one lacks, and can choose the wrong order."], "caution": "The crystal's structure or ground state is in some doubt; see the notes after the results.", "values": {"filled_shells": {"Sc 3d": {"electrons_per_atom": 1.9, "centre_eV": -1.56, "lower_mark_eV": -4.8, "upper_mark_eV": -0.2}, "Si 3p": {"electrons_per_atom": 3.4, "centre_eV": -2.55, "lower_mark_eV": -4.2, "upper_mark_eV": -1.3}, "Sb 5s": {"electrons_per_atom": 1.6, "centre_eV": -10.2, "lower_mark_eV": -10.7, "upper_mark_eV": -8.4}, "Sb 5p": {"electrons_per_atom": 4.0, "centre_eV": -3.47, "lower_mark_eV": -4.8, "upper_mark_eV": -2.1}}, "states_at_the_fermi_level_per_eV_per_atom": 0.68, "mean_states_per_eV_per_atom_in_ranges_from_the_fermi_level": {"−1.5 to 0 eV": 0.63, "−0.3 to 0 eV": 0.62, "0 to 0.3 eV": 0.82, "0 to 1.5 eV": 0.95}, "shares_at_the_fermi_level_percent": {"Sc 3d": 86, "Si 3p": 2, "Sb 5p": 2, "the rest": 10}, "states_at_the_fermi_level_per_eV_per_atom_of_its_element": {"Sc 3d": 0.87, "Si 3p": 0.079, "Sb 5s": 0.009, "Sb 5p": 0.075}}, "structure": {"cell": {"a": 5.481, "b": 6.057, "c": 7.921, "beta": 97.63}, "sites": [["Sc", "2e", 0.1482, 0.25, 0.0462], ["Sc", "2e", 0.8283, 0.25, 0.6528], ["Sc", "4f", 0.3398, 0.5058, 0.7387], ["Si", "2e", 0.6537, 0.25, 0.963], ["Sb", "2e", 0.232, 0.25, 0.4144]], "relaxed_in": "r²SCAN", "starting_structure": "a calculated one from the Alexandria database"}, "ground_state": {"method": "r²SCAN", "program": "our DFT code", "energy_above_hull_meV_per_atom": 90, "magnetic_order": "antiferromagnetic", "kind_of_order_is_decided_in_this_method": false}, "notes_on_the_results": {"notes": ["Within 1.5 eV of the Fermi level the density of states, per eV and atom and averaged over about 0.1 eV, is highest (1.16) at +0.80 eV. Within 1.5 eV of the Fermi level it is lowest (0.15) at −1.25 eV.", "The remaining notes are on the crystal's structure and ground state.", "The magnetic order is undecided, since the lowest states are too close to rank with confidence."]}, "run_times": {"this_property": ["Our DFT code, r²SCAN single point with density of states (24 atoms, 126 k-points, 660-point k-mesh for the density of states, spin-polarised): 4.5 min on 16 vCPUs (AMD EPYC)."]}}